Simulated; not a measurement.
{"material": "Pd₃B on AlGaAs₂(001)", "family": "metallic compounds on III–V and II–VI semiconductors", "design": {"semiconductor": "AlGaAs2", "face": "(001)", "contact": "Pd3B"}, "name": "Pd₃B on AlGaAs₂(001)", "semiconductor": "AlGaAs2", "semiconductor_face": "(001)", "contact": "Pd3B", "contact_structure": "relaxed from COD 1511295", "contact_space_group": "Pnma", "spin": "none, so any magnetic order is left out", "terminating_element": null, "segregated_element": null, "method": "Periodic cells of alternating semiconductor and contact, each with two interfaces and its own orientation of the contact, which takes the strain. The learned potential PET-MAD chose each cell's endings and arrangement. Our DFT code then relaxed all but the semiconductor's middle in r²SCAN (PAW, 480 eV). A barrier joins r²SCAN's Fermi level to the bulk's HSE06 band edges through the electrostatic potential in that middle, with spin–orbit coupling in the valence edge. It and the interface energy are means of the cell's two interfaces. The interface energy is against the bulk semiconductor and the strained contact, whose strain energy is the learned potential's, at the chemical potentials given, which are in the middle of any range that is left free, and against the pure element for any added atoms. That with no reservoir has each cell at the potentials that favour it least, of those that the two crystals allow with the difference between the two mixed elements held as given. A relaxation has settled once its forces are under 0.12 eV/Å and the next step promises under 0.03 eV, or once they are under 0.35 eV/Å and two steps have gained under 0.03 eV.", "check_against_measurements": {"summary": "This method failed its comparison with measurements on such contacts. Against 47 published barriers of cleanly laid contacts on III–V crystals, nearly all pure metals and two on an antimony-covered face, it was 0.30 eV off (root mean square), and 0.19 eV too low on average. The difference between two contacts on one crystal was 0.22 eV off, which is worse than the 0.17 eV of predicting none, though the difference between two semiconductors under one metal did beat that. These compounds, the ordered alloys and interface energies are unchecked. So these values are this method's, and aren't known to be a real contact's.", "properties": {}}, "notes": ["arsenic's chemical potential is against its layers as r²SCAN relaxed them, which lie much further apart than in grey arsenic", "every interface is clean and at 0 K; the search lets the outer 3 to 4 Å of each crystal mix, which for a reactive metal can take up most or all of the contact, as that may be only 11 Å thick", "the search is short and can miss the lowest arrangement, and the barriers have no image lowering or band bending", "the k-mesh is shifted to leave out the zone's centre, so states at a band's very edge aren't sampled; a negative barrier means that the Fermi level lies in the band, and its size is rough", "VASP supplied the band edges' small steps from the k-mesh to the true extrema, and the spin–orbit shift", "the two mixed elements' chemical potentials differ as the energies of formation of AlAs and GaAs do, or as nearly as the contact allows", "AlGaAs₂ is an ordered crystal, which stands for the alloy with equal parts", "a parent compound's calculated gap is 0.2 to 0.4 eV too narrow, so this crystal's is probably narrower than the real alloy's"], "caution": "Some of these results are doubtful; see the notes after them.", "electron_barrier_eV": 0.99, "hole_barrier_eV": 0.75, "hse06_band_gap_eV": 1.74, "interface_energy_J_per_m2": 0.45, "interface_energy_with_no_reservoir_J_per_m2": 0.94, "values_are": "means over the cells", "cells_without_a_result": 0, "barrier_standard_error_eV": 0.1, "barrier_standard_error_is": "from the 0.14 eV by which such a contact's cells usually scatter", "chemical_potentials_against_the_elements_eV": {"Al": -0.79, "Ga": -0.45, "As": -0.45, "Pd": -0.18, "B": -0.55}, "cells": [{"contact_face": "(100)", "contact_strains_percent": [3.6, -2.1], "area_angstrom2": 112.8, "formula": "Al35As56B29Ga28Pd105", "electron_barrier_eV": 0.95, "hole_barrier_eV": 0.79, "interface_energy_J_per_m2": 0.55, "rough_electron_barriers_at_the_semiconductors_upper_and_lower_faces_from_the_field_in_its_middle_eV": [0.84, 1.05], "k_mesh": [4, 2, 1], "largest_force_eV_per_angstrom": 0.047, "relaxation_settled": true, "thickest_mixed_layer_angstrom": 3.8, "contact_atoms": 134, "contact_atoms_over_3.6_angstrom_from_the_semiconductors": 77, "structure_from_the_learned_potential": {"lattice_angstrom": [[4.015, 8.029, 0.0], [-12.044, 4.015, 0.0], [5.032, -0.261, 39.302]], "species": ["Pd", "Pd", "Pd", "Pd", "Pd", "Pd", "B", "B", "B", "Pd", "Pd", "Pd", "Pd", "Pd", "Pd", "B", "B", "B", "Pd", "Pd", "Pd", "Pd", "Pd", "Pd", "Pd", "Pd", "Pd", "Pd", "Pd", "Pd", "Al", "Al", "Al", "Al", "Al", "Al", "Pd", "Al", "Pd", "As", "As", "As", "As", "As", "As", "As", "Ga", "Ga", "Ga", "Ga", "Ga", "Ga", "Ga", "As", "As", "As", "As", "As", "As", "As", "Al", "Al", "Al", "Al", "Al", "Al", "Al", "As", "As", "As", "As", "As", "As", "As", "Ga", "Ga", "Ga", "Ga", "Ga", "Ga", "Ga", "As", "As", "As", "As", "As", "As", "As", "Al", "Al", "Al", "Al", "Al", "Al", "Al", "As", "As", "As", "As", "As", "As", "As", "Ga", "Ga", "Ga", "Ga", "Ga", "Ga", "Ga", "As", "As", "As", "As", "As", "As", "As", "Al", "Al", "Al", "Al", "Al", "Al", "Al", "As", "As", "As", "As", "As", "As", "As", "Ga", "Ga", "Ga", "Ga", "Ga", "Ga", "Ga", "As", "As", "As", "As", "As", "As", "Pd", "As", "Pd", "Pd", "Al", "Al", "Al", "Al", "Al", "Pd", "Pd", "Pd", "Pd", "Pd", "Pd", "Pd", "Al", "Pd", "Pd", "Pd", "Pd", "B", "B", "Pd", "Pd", "Pd", "Pd", "Al", "Pd", "B", "B", "B", "Pd", "Pd", "Pd", "Pd", "Pd", "Pd", "Pd", "Pd", "Pd", "Pd", "Pd", "Pd", "B", "B", "B", "Pd", "Pd", "Pd", "Pd", "Pd", "Pd", "B", "B", "B", "Pd", "Pd", "Pd", "Pd", "Pd", "Pd", "Pd", "Pd", "Pd", "Pd", "Pd", "Pd", "B", "B", "B", "Pd", "Pd", "Pd", "Pd", "Pd", "Pd", "B", "B", "B", "Pd", "Pd", "Pd", "Pd", "Pd", "Pd", "Pd", "Pd", "Pd", "Pd", "Pd", "Pd", "B", "B", "B", "Pd", "Pd", "Pd", "Pd", "Pd", "Pd", "B", "B", "B", "Pd", "Pd", "Pd", "Pd", "Pd", "Pd"], "cartesian_positions_angstrom": [[-2.12, 9.037, -13.894], [-8.779, 5.075, -13.885], [0.568, 5.031, -13.779], [-7.169, 11.649, -13.778], [-4.5, 7.679, -13.778], [-1.796, 3.617, -13.677], [-7.336, 7.294, -13.627], [1.88, 7.513, -13.338], [-4.665, 3.456, -13.415], [-4.641, 10.478, -13.056], [-2.035, 6.36, -12.871], [0.682, 2.333, -12.854], [-3.672, 1.727, -12.803], [-6.259, 5.8, -12.657], [-9.057, 9.93, -12.597], [-10.142, 4.727, -12.326], [-3.478, 8.836, -12.294], [-0.812, 4.785, -12.209], [-6.562, 8.779, -12.074], [-8.798, 7.176, -12.013], [-6.204, 3.032, -11.943], [-1.216, 0.576, -11.704], [0.475, 7.131, -11.712], [-3.778, 4.406, -11.73], [-1.776, 8.493, -11.062], [-8.43, 4.453, -11.058], [1.05, 4.486, -11.01], [-6.932, 11.308, -10.982], [-4.266, 7.28, -10.987], [-1.357, 3.242, -10.831], [-4.884, 9.892, -10.567], [-3.171, 1.524, -10.503], [-6.773, 7.06, -10.464], [-1.867, 5.939, -10.298], [-10.413, 6.019, -10.319], [2.402, 6.439, -10.186], [-5.77, 4.956, -9.922], [-6.081, 2.453, -9.534], [-8.763, 7.899, -9.294], [-8.053, 5.514, -8.829], [0.143, 6.048, -8.761], [-7.698, 10.269, -8.716], [-0.226, 2.095, -8.741], [-3.868, 5.958, -8.689], [-4.039, 1.96, -8.33], [-4.064, 9.94, -8.297], [0.031, 4.05, -7.243], [-0.126, 0.11, -7.203], [-3.933, 4.059, -7.082], [-0.014, 7.897, -7.091], [-3.962, 7.859, -7.103], [-7.976, 8.236, -7.032], [-8.102, 3.928, -6.933], [-10.16, 4.047, -5.666], [2.003, 4.027, -5.711], [-5.993, 4.028, -5.671], [-5.979, 8.004, -5.684], [1.983, 8.018, -5.67], [-1.924, 4.037, -5.683], [-2.001, 7.989, -5.652], [-6.022, 10.037, -4.256], [-10.037, 6.022, -4.256], [-6.022, 2.007, -4.256], [-6.022, 6.022, -4.256], [2.007, 6.022, -4.256], [-2.007, 2.007, -4.256], [-2.007, 6.022, -4.256], [-4.015, 10.037, -2.844], [-8.029, 6.022, -2.844], [-4.015, 2.007, -2.844], [-4.015, 6.022, -2.844], [-8.029, 10.037, -2.844], [0.0, 2.007, -2.844], [0.0, 6.022, -2.844], [-8.029, 4.015, -1.422], [-8.029, 8.029, -1.422], [-4.015, 4.015, -1.422], [-4.015, 8.029, -1.422], [0.0, 0.0, -1.422], [0.0, 4.015, -1.422], [0.0, 8.029, -1.422], [-10.037, 4.015, 0.0], [2.007, 4.015, 0.0], [-6.022, 4.015, 0.0], [-6.022, 8.029, 0.0], [2.007, 8.029, 0.0], [-2.007, 4.015, 0.0], [-2.007, 8.029, 0.0], [-6.022, 10.037, 1.411], [-10.037, 6.022, 1.411], [-6.022, 2.007, 1.411], [-6.022, 6.022, 1.411], [2.007, 6.022, 1.411], [-2.007, 2.007, 1.411], [-2.007, 6.022, 1.411], [-4.015, 10.037, 2.822], [-8.029, 6.022, 2.822], [-4.015, 2.007, 2.822], [-4.015, 6.022, 2.822], [-8.029, 10.037, 2.822], [0.0, 2.007, 2.822], [0.0, 6.022, 2.822], [-8.029, 4.015, 4.245], [-8.029, 8.029, 4.245], [-4.015, 4.015, 4.245], [-4.015, 8.029, 4.245], [0.0, 0.0, 4.245], [0.0, 4.015, 4.245], [0.0, 8.029, 4.245], [-10.031, 4.026, 5.698], [2.03, 4.009, 5.674], [-6.034, 4.028, 5.674], [-6.03, 8.027, 5.686], [2.02, 8.009, 5.685], [-2.013, 4.0, 5.651], [-2.019, 8.028, 5.677], [-2.058, 5.995, 7.045], [-1.994, 2.007, 7.058], [-2.034, 10.049, 7.067], [2.066, 5.997, 7.095], [-6.07, 6.023, 7.097], [-6.042, 10.037, 7.095], [-9.982, 6.044, 7.111], [-0.014, 5.958, 8.391], [-4.024, 1.947, 8.445], [0.03, 2.057, 8.475], [-4.062, 5.995, 8.486], [-4.037, 10.066, 8.505], [-7.996, 10.024, 8.602], [-8.011, 6.066, 8.645], [0.044, 7.906, 9.805], [-4.004, 3.932, 9.858], [0.015, 0.084, 9.891], [-4.011, 8.053, 9.896], [0.113, 4.052, 9.899], [-8.166, 4.005, 9.992], [-7.931, 8.065, 10.157], [1.998, 8.097, 11.22], [-1.908, 8.035, 11.25], [-1.962, 4.149, 11.389], [1.995, 4.103, 11.516], [-10.162, 4.1, 11.537], [-5.798, 8.04, 11.607], [-3.437, 6.118, 11.774], [-6.777, 3.519, 11.991], [-4.34, 3.496, 12.272], [-4.892, 10.219, 12.815], [2.476, 6.411, 12.926], [-5.916, 5.786, 12.928], [-3.111, 1.426, 12.974], [-10.492, 6.148, 13.049], [-1.31, 6.142, 13.15], [-1.721, 8.714, 13.569], [-8.359, 4.92, 13.551], [-7.258, 11.282, 13.586], [-1.715, 3.508, 13.71], [0.779, 4.686, 13.694], [-4.398, 7.83, 13.92], [-8.664, 7.589, 14.391], [-6.617, 9.038, 14.489], [0.602, 7.399, 14.46], [-3.878, 5.148, 14.509], [-1.094, 0.94, 14.509], [-6.207, 3.311, 14.506], [0.061, 2.92, 14.841], [-2.619, 7.104, 14.925], [-3.71, 2.178, 15.256], [-6.444, 6.207, 15.262], [3.006, 6.208, 15.336], [-10.547, 5.522, 15.49], [-3.998, 9.8, 15.612], [-1.278, 5.592, 15.636], [-5.294, 4.57, 16.037], [1.443, 8.65, 16.097], [-8.393, 8.5, 16.257], [-1.557, 8.356, 16.302], [-6.483, 10.889, 16.322], [1.194, 4.221, 16.37], [-8.116, 4.226, 16.355], [-1.221, 2.91, 16.469], [-3.964, 7.063, 16.537], [0.812, 6.868, 17.224], [-5.856, 2.865, 17.229], [-8.604, 6.739, 17.287], [3.221, 8.262, 17.232], [-3.508, 4.329, 17.208], [-6.339, 8.309, 17.118], [-9.837, 4.595, 17.542], [-0.514, 4.617, 17.628], [-3.129, 8.568, 17.738], [-8.636, 9.508, 18.107], [-3.243, 1.494, 18.013], [-5.933, 5.546, 18.014], [0.948, 2.113, 18.361], [-1.717, 6.21, 18.382], [-4.4, 10.115, 18.23], [2.265, 7.123, 18.794], [-4.366, 3.107, 18.796], [-7.1, 7.081, 18.825], [-6.804, 11.421, 19.086], [-1.479, 3.421, 19.167], [-4.172, 7.445, 19.227], [-8.426, 4.74, 19.184], [0.911, 4.794, 19.183], [-1.716, 8.854, 19.188], [-1.097, 0.793, 19.965], [-3.77, 4.838, 19.963], [-6.49, 8.825, 19.944], [0.537, 7.407, 20.009], [-6.134, 3.417, 19.989], [-8.847, 7.373, 20.04], [-9.141, 3.12, 20.377], [0.304, 3.051, 20.339], [-2.388, 7.052, 20.352], [2.985, 6.162, 20.79], [-3.685, 2.17, 20.747], [-6.395, 6.173, 20.787], [-10.612, 5.462, 21.125], [-1.225, 5.479, 21.136], [-3.949, 9.559, 21.079], [1.461, 8.602, 21.55], [-5.226, 4.612, 21.551], [-7.926, 8.589, 21.576], [-8.173, 4.267, 21.935], [1.233, 4.242, 21.912], [-1.483, 8.282, 21.863], [-6.535, 10.851, 21.932], [-1.147, 2.826, 21.923], [-3.854, 6.865, 21.933], [0.818, 6.856, 22.731], [-5.88, 2.876, 22.704], [-8.538, 6.857, 22.79], [3.216, 8.237, 22.725], [-3.469, 4.243, 22.714], [-6.162, 8.263, 22.755], [-9.931, 4.579, 23.12], [-0.497, 4.567, 23.097], [-3.273, 8.65, 23.036], [-8.596, 9.506, 23.58], [-3.246, 1.495, 23.493], [-5.932, 5.521, 23.575], [0.971, 2.162, 23.842], [-1.7, 6.162, 23.82], [-4.38, 10.186, 23.892], [2.253, 7.057, 24.296], [-4.433, 3.085, 24.248], [-7.089, 7.103, 24.341], [-6.821, 11.398, 24.677], [-1.43, 3.409, 24.653], [-4.146, 7.457, 24.629], [-8.445, 4.807, 24.727], [0.947, 4.838, 24.716], [-1.767, 8.838, 24.566]]}, "structure_relaxed_in_r2scan": {"lattice_angstrom": [[4.015, 8.029, 0.0], [-12.044, 4.015, 0.0], [5.017, -0.249, 39.266]], "species": ["Pd", "Pd", "Pd", "Pd", "Pd", "Pd", "B", "B", "B", "Pd", "Pd", "Pd", "Pd", "Pd", "Pd", "B", "B", "B", "Pd", "Pd", "Pd", "Pd", "Pd", "Pd", "Pd", "Pd", "Pd", "Pd", "Pd", "Pd", "Al", "Al", "Al", "Al", "Al", "Al", "Pd", "Al", "Pd", "As", "As", "As", "As", "As", "As", "As", "Ga", "Ga", "Ga", "Ga", "Ga", "Ga", "Ga", "As", "As", "As", "As", "As", "As", "As", "Al", "Al", "Al", "Al", "Al", "Al", "Al", "As", "As", "As", "As", "As", "As", "As", "Ga", "Ga", "Ga", "Ga", "Ga", "Ga", "Ga", "As", "As", "As", "As", "As", "As", "As", "Al", "Al", "Al", "Al", "Al", "Al", "Al", "As", "As", "As", "As", "As", "As", "As", "Ga", "Ga", "Ga", "Ga", "Ga", "Ga", "Ga", "As", "As", "As", "As", "As", "As", "As", "Al", "Al", "Al", "Al", "Al", "Al", "Al", "As", "As", "As", "As", "As", "As", "As", "Ga", "Ga", "Ga", "Ga", "Ga", "Ga", "Ga", "As", "As", "As", "As", "As", "As", "Pd", "As", "Pd", "Pd", "Al", "Al", "Al", "Al", "Al", "Pd", "Pd", "Pd", "Pd", "Pd", "Pd", "Pd", "Al", "Pd", "Pd", "Pd", "Pd", "B", "B", "Pd", "Pd", "Pd", "Pd", "Al", "Pd", "B", "B", "B", "Pd", "Pd", "Pd", "Pd", "Pd", "Pd", "Pd", "Pd", "Pd", "Pd", "Pd", "Pd", "B", "B", "B", "Pd", "Pd", "Pd", "Pd", "Pd", "Pd", "B", "B", "B", "Pd", "Pd", "Pd", "Pd", "Pd", "Pd", "Pd", "Pd", "Pd", "Pd", "Pd", "Pd", "B", "B", "B", "Pd", "Pd", "Pd", "Pd", "Pd", "Pd", "B", "B", "B", "Pd", "Pd", "Pd", "Pd", "Pd", "Pd", "Pd", "Pd", "Pd", "Pd", "Pd", "Pd", "B", "B", "B", "Pd", "Pd", "Pd", "Pd", "Pd", "Pd", "B", "B", "B", "Pd", "Pd", "Pd", "Pd", "Pd", "Pd"], "cartesian_positions_angstrom": [[-2.127, 9.04, -13.889], [-8.776, 5.084, -13.89], [0.558, 5.036, -13.787], [-7.162, 11.671, -13.769], [-4.488, 7.696, -13.762], [-1.78, 3.624, -13.662], [-7.323, 7.302, -13.618], [1.898, 7.488, -13.343], [-4.668, 3.431, -13.411], [-4.662, 10.486, -13.032], [-2.043, 6.356, -12.869], [0.681, 2.319, -12.856], [-3.663, 1.739, -12.739], [-6.248, 5.808, -12.652], [-9.043, 9.918, -12.59], [-10.109, 4.746, -12.305], [-3.475, 8.869, -12.262], [-0.799, 4.808, -12.167], [-6.572, 8.767, -12.052], [-8.781, 7.143, -12.011], [-6.197, 3.018, -11.937], [-1.211, 0.553, -11.714], [0.495, 7.095, -11.729], [-3.776, 4.424, -11.75], [-1.748, 8.477, -11.09], [-8.397, 4.449, -11.03], [1.059, 4.447, -11.046], [-6.904, 11.32, -10.991], [-4.249, 7.274, -10.99], [-1.366, 3.214, -10.865], [-4.883, 9.887, -10.538], [-3.137, 1.461, -10.439], [-6.744, 7.008, -10.48], [-1.825, 5.954, -10.279], [-10.374, 6.018, -10.295], [2.37, 6.406, -10.17], [-5.739, 4.922, -9.877], [-6.078, 2.404, -9.538], [-8.702, 7.933, -9.336], [-8.056, 5.537, -8.798], [0.146, 6.078, -8.711], [-7.703, 10.289, -8.734], [-0.226, 2.123, -8.756], [-3.811, 5.971, -8.684], [-4.055, 1.957, -8.293], [-4.061, 9.947, -8.274], [0.04, 4.058, -7.255], [-0.129, 0.125, -7.222], [-3.941, 4.067, -7.092], [-0.032, 7.911, -7.059], [-3.962, 7.86, -7.107], [-7.987, 8.217, -7.051], [-8.116, 3.932, -6.928], [-10.176, 4.045, -5.66], [2.001, 4.026, -5.703], [-5.999, 4.03, -5.672], [-5.988, 8.003, -5.69], [1.988, 8.023, -5.666], [-1.924, 4.035, -5.685], [-2.016, 7.995, -5.631], [-6.022, 10.037, -4.256], [-10.037, 6.022, -4.256], [-6.022, 2.007, -4.256], [-6.022, 6.022, -4.256], [2.007, 6.022, -4.256], [-2.007, 2.007, -4.256], [-2.007, 6.022, -4.256], [-4.015, 10.037, -2.844], [-8.029, 6.022, -2.844], [-4.015, 2.007, -2.844], [-4.015, 6.022, -2.844], [-8.029, 10.037, -2.844], [0.0, 2.007, -2.844], [0.0, 6.022, -2.844], [-8.029, 4.015, -1.422], [-8.029, 8.029, -1.422], [-4.015, 4.015, -1.422], [-4.015, 8.029, -1.422], [0.0, 0.0, -1.422], [0.0, 4.015, -1.422], [0.0, 8.029, -1.422], [-10.037, 4.015, 0.0], [2.007, 4.015, 0.0], [-6.022, 4.015, 0.0], [-6.022, 8.029, 0.0], [2.007, 8.029, 0.0], [-2.007, 4.015, 0.0], [-2.007, 8.029, 0.0], [-6.022, 10.037, 1.411], [-10.037, 6.022, 1.411], [-6.022, 2.007, 1.411], [-6.022, 6.022, 1.411], [2.007, 6.022, 1.411], [-2.007, 2.007, 1.411], [-2.007, 6.022, 1.411], [-4.015, 10.037, 2.822], [-8.029, 6.022, 2.822], [-4.015, 2.007, 2.822], [-4.015, 6.022, 2.822], [-8.029, 10.037, 2.822], [0.0, 2.007, 2.822], [0.0, 6.022, 2.822], [-8.029, 4.015, 4.245], [-8.029, 8.029, 4.245], [-4.015, 4.015, 4.245], [-4.015, 8.029, 4.245], [0.0, 0.0, 4.245], [0.0, 4.015, 4.245], [0.0, 8.029, 4.245], [-10.033, 4.033, 5.692], [2.03, 4.011, 5.666], [-6.036, 4.026, 5.662], [-6.033, 8.038, 5.675], [2.023, 8.018, 5.68], [-2.014, 3.997, 5.644], [-2.02, 8.03, 5.668], [-2.053, 5.994, 7.039], [-1.993, 2.01, 7.073], [-2.041, 10.051, 7.066], [2.083, 6.002, 7.094], [-6.072, 6.027, 7.086], [-6.044, 10.044, 7.1], [-9.984, 6.05, 7.122], [-0.005, 5.966, 8.365], [-4.036, 1.957, 8.443], [0.026, 2.067, 8.485], [-4.062, 6.0, 8.469], [-4.037, 10.078, 8.501], [-7.992, 10.034, 8.611], [-8.002, 6.082, 8.636], [0.026, 7.908, 9.787], [-3.991, 3.952, 9.861], [0.024, 0.097, 9.925], [-4.001, 8.053, 9.889], [0.124, 4.08, 9.9], [-8.161, 4.029, 10.004], [-7.903, 8.069, 10.183], [1.967, 8.108, 11.181], [-1.923, 8.008, 11.234], [-1.954, 4.144, 11.38], [2.004, 4.161, 11.494], [-10.144, 4.113, 11.549], [-5.745, 8.045, 11.621], [-3.44, 6.077, 11.795], [-6.785, 3.506, 12.017], [-4.348, 3.472, 12.269], [-4.889, 10.188, 12.843], [2.474, 6.446, 12.917], [-5.902, 5.774, 12.96], [-3.095, 1.395, 12.991], [-10.444, 6.204, 13.044], [-1.287, 6.127, 13.171], [-1.712, 8.701, 13.564], [-8.352, 4.902, 13.538], [-7.246, 11.313, 13.608], [-1.687, 3.469, 13.709], [0.802, 4.667, 13.712], [-4.383, 7.804, 13.937], [-8.642, 7.59, 14.415], [-6.616, 9.057, 14.498], [0.609, 7.386, 14.483], [-3.87, 5.12, 14.513], [-1.114, 0.927, 14.56], [-6.222, 3.288, 14.528], [0.089, 2.931, 14.854], [-2.596, 7.115, 14.92], [-3.732, 2.168, 15.259], [-6.432, 6.178, 15.295], [2.992, 6.19, 15.342], [-10.554, 5.497, 15.467], [-4.022, 9.787, 15.621], [-1.256, 5.581, 15.637], [-5.286, 4.548, 16.043], [1.435, 8.662, 16.128], [-8.305, 8.512, 16.254], [-1.526, 8.317, 16.321], [-6.51, 10.877, 16.357], [1.208, 4.189, 16.392], [-8.138, 4.22, 16.35], [-1.217, 2.906, 16.476], [-3.938, 7.026, 16.543], [0.84, 6.848, 17.232], [-5.857, 2.846, 17.226], [-8.579, 6.738, 17.269], [3.217, 8.259, 17.254], [-3.506, 4.305, 17.205], [-6.302, 8.301, 17.12], [-9.862, 4.586, 17.528], [-0.52, 4.617, 17.616], [-3.132, 8.589, 17.7], [-8.633, 9.496, 18.091], [-3.246, 1.484, 18.026], [-5.94, 5.54, 18.013], [0.952, 2.125, 18.37], [-1.728, 6.219, 18.382], [-4.405, 10.14, 18.235], [2.277, 7.109, 18.827], [-4.361, 3.101, 18.812], [-7.102, 7.074, 18.838], [-6.819, 11.436, 19.107], [-1.494, 3.434, 19.169], [-4.188, 7.481, 19.21], [-8.461, 4.762, 19.194], [0.884, 4.814, 19.198], [-1.753, 8.875, 19.204], [-1.118, 0.816, 19.963], [-3.799, 4.866, 19.934], [-6.512, 8.841, 19.926], [0.516, 7.442, 19.989], [-6.156, 3.441, 19.976], [-8.865, 7.396, 20.018], [-9.134, 3.109, 20.36], [0.3, 3.047, 20.325], [-2.393, 7.058, 20.334], [2.963, 6.168, 20.787], [-3.704, 2.181, 20.746], [-6.415, 6.188, 20.777], [-10.602, 5.457, 21.13], [-1.221, 5.474, 21.124], [-3.938, 9.547, 21.088], [1.444, 8.606, 21.562], [-5.232, 4.621, 21.546], [-7.937, 8.602, 21.58], [-8.161, 4.239, 21.937], [1.237, 4.215, 21.922], [-1.472, 8.258, 21.878], [-6.519, 10.833, 21.926], [-1.134, 2.811, 21.927], [-3.844, 6.847, 21.918], [0.842, 6.825, 22.701], [-5.861, 2.864, 22.681], [-8.52, 6.834, 22.753], [3.229, 8.213, 22.7], [-3.464, 4.227, 22.684], [-6.154, 8.245, 22.718], [-9.932, 4.579, 23.102], [-0.504, 4.573, 23.084], [-3.282, 8.649, 23.02], [-8.592, 9.489, 23.57], [-3.229, 1.481, 23.492], [-5.923, 5.515, 23.551], [0.969, 2.164, 23.853], [-1.71, 6.17, 23.811], [-4.392, 10.199, 23.879], [2.25, 7.057, 24.293], [-4.426, 3.071, 24.244], [-7.092, 7.101, 24.327], [-6.829, 11.417, 24.66], [-1.446, 3.428, 24.642], [-4.158, 7.476, 24.611], [-8.461, 4.829, 24.716], [0.924, 4.857, 24.712], [-1.786, 8.864, 24.562]]}}, {"contact_face": "(011)", "contact_strains_percent": [3.5, -5.9], "area_angstrom2": 96.7, "formula": "Al26As42B25Ga25Pd88", "electron_barrier_eV": 1.03, "hole_barrier_eV": 0.71, "interface_energy_J_per_m2": 0.34, "rough_electron_barriers_at_the_semiconductors_upper_and_lower_faces_from_the_field_in_its_middle_eV": [1.12, 0.93], "k_mesh": [6, 2, 1], "largest_force_eV_per_angstrom": 0.037, "relaxation_settled": true, "thickest_mixed_layer_angstrom": 2.2, "contact_atoms": 113, "contact_atoms_over_3.6_angstrom_from_the_semiconductors": 65, "structure_from_the_learned_potential": {"lattice_angstrom": [[4.015, 4.015, 0.0], [-12.044, 12.044, 0.0], [-3.527, 2.107, 36.699]], "species": ["B", "B", "B", "B", "Pd", "Pd", "Pd", "Pd", "Pd", "Pd", "B", "Pd", "B", "B", "Pd", "B", "Pd", "Pd", "Pd", "Pd", "Al", "Pd", "Pd", "Pd", "Pd", "Pd", "Pd", "Pd", "Al", "Al", "Al", "Al", "Al", "Ga", "Pd", "Al", "As", "As", "As", "As", "As", "As", "Ga", "Ga", "Ga", "Ga", "Ga", "Ga", "As", "As", "As", "As", "As", "As", "Al", "Al", "Al", "Al", "Al", "Al", "As", "As", "As", "As", "As", "As", "Ga", "Ga", "Ga", "Ga", "Ga", "Ga", "As", "As", "As", "As", "As", "As", "Al", "Al", "Al", "Al", "Al", "Al", "As", "As", "As", "As", "As", "As", "Ga", "Ga", "Ga", "Ga", "Ga", "Ga", "As", "As", "As", "As", "As", "As", "Al", "Al", "Al", "Al", "Al", "Al", "As", "As", "As", "As", "As", "As", "Pd", "Pd", "Ga", "Ga", "Pd", "Ga", "Pd", "Al", "Pd", "Pd", "Pd", "Ga", "Ga", "Pd", "Ga", "Pd", "Pd", "Pd", "Pd", "B", "Pd", "Pd", "Pd", "Pd", "Pd", "Pd", "Pd", "Pd", "B", "B", "B", "B", "Pd", "Pd", "Pd", "Pd", "Pd", "Pd", "Pd", "Pd", "B", "B", "B", "B", "Pd", "Pd", "Pd", "Pd", "Pd", "Pd", "Pd", "Pd", "Pd", "Pd", "Pd", "Pd", "Pd", "Pd", "Pd", "Pd", "B", "B", "B", "B", "Pd", "Pd", "Pd", "Pd", "Pd", "Pd", "Pd", "Pd", "B", "B", "B", "B", "Pd", "Pd", "Pd", "Pd", "Pd", "Pd", "Pd", "Pd", "Pd", "Pd", "Pd", "Pd", "Pd", "Pd", "Pd", "Pd"], "cartesian_positions_angstrom": [[-1.713, 4.904, -14.421], [2.397, 2.937, -14.321], [-3.768, 9.038, -14.246], [-7.862, 11.028, -14.139], [0.374, 4.396, -14.036], [-5.607, 10.389, -13.946], [-3.158, 6.94, -13.984], [-9.181, 12.83, -13.788], [-3.461, 4.347, -13.208], [2.923, 4.702, -13.021], [-5.036, 12.072, -12.853], [-3.097, 10.728, -12.866], [-4.849, 6.134, -12.936], [1.105, 6.098, -12.923], [-9.45, 10.231, -12.667], [-10.936, 12.269, -12.673], [-1.032, 6.05, -12.488], [1.215, 2.415, -12.374], [-4.827, 8.255, -12.33], [-7.062, 11.974, -12.185], [-7.09, 9.417, -12.194], [-1.874, 8.553, -11.759], [-1.352, 3.275, -11.787], [-8.008, 14.743, -11.37], [-9.774, 12.381, -10.91], [-3.676, 6.006, -10.962], [1.089, 4.96, -10.906], [-4.549, 11.936, -10.799], [0.313, 7.456, -10.834], [-0.398, 1.184, -10.656], [-6.203, 6.71, -10.262], [-5.959, 13.952, -10.108], [-1.518, 5.215, -10.204], [-3.651, 8.392, -10.14], [-6.106, 9.272, -9.975], [1.931, 2.728, -9.94], [-8.01, 14.057, -8.667], [-8.0, 10.024, -8.607], [0.134, 5.962, -8.602], [-4.216, 10.166, -8.532], [-4.332, 6.11, -8.551], [0.111, 2.017, -8.414], [-8.037, 12.042, -7.185], [-4.032, 4.043, -7.186], [-7.939, 16.024, -7.102], [-4.02, 8.086, -7.079], [0.005, 4.03, -7.025], [-8.068, 8.191, -7.008], [-6.073, 12.046, -5.674], [-9.983, 12.028, -5.668], [-1.993, 8.028, -5.697], [-6.028, 8.031, -5.658], [2.058, 4.011, -5.677], [-2.048, 4.034, -5.691], [-6.022, 10.037, -4.256], [-10.037, 10.037, -4.256], [-2.007, 6.022, -4.256], [-6.022, 6.022, -4.256], [2.007, 2.007, -4.256], [-2.007, 2.007, -4.256], [-4.015, 10.037, -2.844], [-8.029, 10.037, -2.844], [0.0, 6.022, -2.844], [-4.015, 6.022, -2.844], [-8.029, 14.051, -2.844], [0.0, 2.007, -2.844], [-8.029, 8.029, -1.422], [-8.029, 12.044, -1.422], [-4.015, 4.015, -1.422], [-4.015, 8.029, -1.422], [0.0, 0.0, -1.422], [0.0, 4.015, -1.422], [-6.022, 12.044, 0.0], [-10.037, 12.044, 0.0], [-2.007, 8.029, 0.0], [-6.022, 8.029, 0.0], [2.007, 4.015, 0.0], [-2.007, 4.015, 0.0], [-6.022, 10.037, 1.411], [-10.037, 10.037, 1.411], [-2.007, 6.022, 1.411], [-6.022, 6.022, 1.411], [2.007, 2.007, 1.411], [-2.007, 2.007, 1.411], [-4.015, 10.037, 2.822], [-8.029, 10.037, 2.822], [0.0, 6.022, 2.822], [-4.015, 6.022, 2.822], [-8.029, 14.051, 2.822], [0.0, 2.007, 2.822], [-8.029, 8.029, 4.245], [-8.029, 12.044, 4.245], [-4.015, 4.015, 4.245], [-4.015, 8.029, 4.245], [0.0, 0.0, 4.245], [0.0, 4.015, 4.245], [-6.032, 11.995, 5.681], [-10.037, 11.964, 5.679], [-2.005, 8.089, 5.688], [-6.018, 8.055, 5.68], [2.007, 4.003, 5.665], [-2.002, 4.03, 5.643], [-1.996, 2.028, 7.019], [-2.054, 6.041, 7.03], [-9.972, 13.999, 7.021], [-6.077, 10.018, 7.163], [-6.076, 13.956, 7.135], [-2.124, 10.114, 7.146], [-4.026, 6.299, 8.42], [-0.005, 6.048, 8.41], [0.034, 1.922, 8.422], [-4.108, 10.287, 8.633], [-8.107, 9.781, 8.609], [-8.085, 13.924, 8.534], [-11.342, 11.907, 9.733], [-3.27, 8.291, 9.733], [-0.481, 8.164, 9.763], [0.231, 3.885, 9.89], [-2.351, 5.763, 10.283], [-8.519, 11.955, 9.989], [-4.39, 12.012, 10.379], [-1.104, 1.382, 10.716], [0.45, 6.095, 10.955], [-6.787, 10.273, 10.783], [-9.973, 13.266, 11.569], [-6.059, 5.577, 11.439], [-11.972, 10.942, 11.847], [-1.359, 3.65, 11.704], [-3.743, 7.116, 11.904], [-9.534, 10.344, 11.805], [-4.419, 9.789, 12.112], [1.501, 3.794, 12.174], [-3.973, 4.489, 12.296], [-5.69, 11.576, 11.971], [-7.544, 12.325, 12.533], [-6.164, 7.668, 12.704], [-0.32, 1.413, 13.032], [-1.647, 6.114, 13.037], [-8.71, 8.44, 13.572], [-2.857, 2.333, 13.676], [-8.836, 14.271, 13.969], [-2.496, 8.663, 13.754], [-8.74, 10.593, 13.795], [-2.706, 4.502, 14.106], [1.166, 2.635, 14.003], [-4.692, 8.666, 13.988], [-6.506, 10.209, 13.908], [-10.384, 11.971, 14.011], [-0.491, 3.981, 14.342], [-4.2, 6.403, 14.321], [-10.505, 9.616, 15.245], [-4.42, 3.809, 15.257], [-4.025, 10.321, 15.182], [2.106, 4.286, 15.227], [-5.907, 11.627, 15.455], [0.122, 5.705, 15.543], [-5.907, 5.855, 15.593], [-11.907, 11.661, 15.515], [-8.171, 11.47, 15.626], [-2.057, 5.564, 15.841], [-5.792, 8.04, 15.69], [0.445, 1.781, 15.767], [-2.94, 8.123, 16.48], [-8.952, 14.092, 16.652], [-8.29, 8.783, 16.504], [-2.18, 2.739, 16.464], [-4.564, 5.757, 17.245], [-10.596, 11.707, 17.195], [-5.968, 10.458, 17.204], [0.139, 4.378, 17.25], [-0.715, 6.954, 17.915], [-6.811, 12.968, 17.956], [-7.142, 6.605, 17.855], [-1.114, 0.591, 17.949], [-7.031, 8.743, 18.233], [-1.016, 2.749, 18.299], [-2.86, 6.825, 18.216], [-8.936, 12.815, 18.362], [-4.882, 8.262, 18.44], [1.116, 2.195, 18.543], [-2.374, 4.639, 18.513], [-8.454, 10.691, 18.495], [-8.743, 8.1, 19.432], [-2.696, 2.068, 19.505], [-2.273, 8.538, 19.403], [-8.353, 14.574, 19.498], [-4.227, 9.949, 19.621], [1.826, 3.892, 19.753], [-4.079, 4.025, 19.727], [-10.152, 10.028, 19.713], [-6.381, 9.839, 20.002], [-0.305, 3.81, 20.129], [-3.977, 6.178, 19.996], [-10.075, 12.163, 20.048], [-1.18, 6.37, 20.697], [-7.279, 12.401, 20.697], [-6.562, 7.065, 20.626], [-0.56, 1.026, 20.796], [-2.815, 3.959, 21.528], [-8.935, 10.004, 21.495], [-4.195, 8.734, 21.415], [1.829, 2.647, 21.589], [1.01, 5.182, 22.311], [-5.153, 11.301, 22.093], [-5.401, 4.854, 22.042], [-11.484, 10.934, 22.192]]}, "structure_relaxed_in_r2scan": {"lattice_angstrom": [[4.015, 4.015, 0.0], [-12.044, 12.044, 0.0], [-3.617, 2.098, 36.617]], "species": ["B", "B", "B", "B", "Pd", "Pd", "Pd", "Pd", "Pd", "Pd", "B", "Pd", "B", "B", "Pd", "B", "Pd", "Pd", "Pd", "Pd", "Al", "Pd", "Pd", "Pd", "Pd", "Pd", "Pd", "Pd", "Al", "Al", "Al", "Al", "Al", "Ga", "Pd", "Al", "As", "As", "As", "As", "As", "As", "Ga", "Ga", "Ga", "Ga", "Ga", "Ga", "As", "As", "As", "As", "As", "As", "Al", "Al", "Al", "Al", "Al", "Al", "As", "As", "As", "As", "As", "As", "Ga", "Ga", "Ga", "Ga", "Ga", "Ga", "As", "As", "As", "As", "As", "As", "Al", "Al", "Al", "Al", "Al", "Al", "As", "As", "As", "As", "As", "As", "Ga", "Ga", "Ga", "Ga", "Ga", "Ga", "As", "As", "As", "As", "As", "As", "Al", "Al", "Al", "Al", "Al", "Al", "As", "As", "As", "As", "As", "As", "Pd", "Pd", "Ga", "Ga", "Pd", "Ga", "Pd", "Al", "Pd", "Pd", "Pd", "Ga", "Ga", "Pd", "Ga", "Pd", "Pd", "Pd", "Pd", "B", "Pd", "Pd", "Pd", "Pd", "Pd", "Pd", "Pd", "Pd", "B", "B", "B", "B", "Pd", "Pd", "Pd", "Pd", "Pd", "Pd", "Pd", "Pd", "B", "B", "B", "B", "Pd", "Pd", "Pd", "Pd", "Pd", "Pd", "Pd", "Pd", "Pd", "Pd", "Pd", "Pd", "Pd", "Pd", "Pd", "Pd", "B", "B", "B", "B", "Pd", "Pd", "Pd", "Pd", "Pd", "Pd", "Pd", "Pd", "B", "B", "B", "B", "Pd", "Pd", "Pd", "Pd", "Pd", "Pd", "Pd", "Pd", "Pd", "Pd", "Pd", "Pd", "Pd", "Pd", "Pd", "Pd"], "cartesian_positions_angstrom": [[-1.632, 4.858, -14.436], [2.396, 2.886, -14.33], [-3.764, 8.981, -14.23], [-7.837, 10.98, -14.141], [0.458, 4.39, -14.086], [-5.647, 10.387, -13.958], [-3.165, 6.918, -13.95], [-9.198, 12.803, -13.828], [-3.429, 4.302, -13.219], [2.973, 4.68, -12.994], [-5.032, 12.032, -12.818], [-3.174, 10.594, -12.778], [-4.862, 6.058, -12.914], [1.144, 6.06, -12.929], [-9.459, 10.196, -12.687], [-10.928, 12.239, -12.702], [-1.0, 6.003, -12.541], [1.239, 2.414, -12.388], [-4.972, 8.19, -12.402], [-7.082, 12.001, -12.218], [-7.129, 9.464, -12.154], [-1.789, 8.481, -11.708], [-1.295, 3.287, -11.766], [-8.001, 14.722, -11.371], [-9.742, 12.367, -10.971], [-3.638, 6.055, -10.978], [1.104, 4.954, -10.914], [-4.582, 11.966, -10.773], [0.387, 7.441, -10.855], [-0.373, 1.181, -10.646], [-6.186, 6.711, -10.199], [-5.988, 13.966, -10.094], [-1.482, 5.3, -10.215], [-3.737, 8.51, -10.31], [-6.106, 9.273, -9.946], [1.957, 2.674, -9.919], [-8.004, 14.089, -8.6], [-8.05, 10.008, -8.589], [0.131, 5.97, -8.569], [-4.14, 10.143, -8.506], [-4.31, 6.131, -8.55], [0.119, 1.996, -8.402], [-8.042, 12.036, -7.19], [-4.051, 4.059, -7.187], [-7.936, 16.034, -7.057], [-4.009, 8.085, -7.08], [0.008, 4.023, -7.035], [-8.083, 8.166, -7.007], [-6.086, 12.044, -5.663], [-9.975, 12.03, -5.65], [-1.995, 8.03, -5.682], [-6.03, 8.033, -5.663], [2.048, 4.012, -5.669], [-2.049, 4.029, -5.7], [-6.022, 10.037, -4.256], [-10.037, 10.037, -4.256], [-2.007, 6.022, -4.256], [-6.022, 6.022, -4.256], [2.007, 2.007, -4.256], [-2.007, 2.007, -4.256], [-4.015, 10.037, -2.844], [-8.029, 10.037, -2.844], [0.0, 6.022, -2.844], [-4.015, 6.022, -2.844], [-8.029, 14.051, -2.844], [0.0, 2.007, -2.844], [-8.029, 8.029, -1.422], [-8.029, 12.044, -1.422], [-4.015, 4.015, -1.422], [-4.015, 8.029, -1.422], [0.0, 0.0, -1.422], [0.0, 4.015, -1.422], [-6.022, 12.044, 0.0], [-10.037, 12.044, 0.0], [-2.007, 8.029, 0.0], [-6.022, 8.029, 0.0], [2.007, 4.015, 0.0], [-2.007, 4.015, 0.0], [-6.022, 10.037, 1.411], [-10.037, 10.037, 1.411], [-2.007, 6.022, 1.411], [-6.022, 6.022, 1.411], [2.007, 2.007, 1.411], [-2.007, 2.007, 1.411], [-4.015, 10.037, 2.822], [-8.029, 10.037, 2.822], [0.0, 6.022, 2.822], [-4.015, 6.022, 2.822], [-8.029, 14.051, 2.822], [0.0, 2.007, 2.822], [-8.029, 8.029, 4.245], [-8.029, 12.044, 4.245], [-4.015, 4.015, 4.245], [-4.015, 8.029, 4.245], [0.0, 0.0, 4.245], [0.0, 4.015, 4.245], [-6.023, 12.016, 5.675], [-10.036, 11.971, 5.659], [-2.005, 8.091, 5.667], [-6.021, 8.014, 5.689], [1.998, 3.988, 5.674], [-2.008, 4.04, 5.661], [-1.958, 2.018, 7.055], [-1.991, 6.087, 7.041], [-10.025, 13.97, 7.056], [-6.04, 10.021, 7.121], [-6.033, 13.993, 7.129], [-2.033, 10.056, 7.178], [-3.939, 6.179, 8.508], [0.02, 6.029, 8.429], [0.01, 1.79, 8.493], [-4.083, 10.014, 8.642], [-8.032, 9.78, 8.572], [-8.063, 13.924, 8.467], [-12.682, 11.84, 9.912], [-4.827, 7.988, 9.984], [0.534, 8.265, 9.907], [0.268, 3.842, 9.787], [-2.044, 7.603, 10.282], [-8.2, 11.975, 9.916], [-3.826, 11.94, 10.25], [-1.481, 1.719, 11.019], [0.138, 6.062, 11.0], [-6.269, 10.464, 10.451], [-9.875, 13.097, 11.335], [-6.121, 5.899, 11.084], [-11.246, 11.017, 11.693], [-1.574, 4.006, 11.514], [-3.719, 7.094, 12.02], [-8.859, 10.177, 11.829], [-4.373, 9.91, 12.228], [1.37, 3.652, 12.076], [-4.142, 4.545, 12.377], [-5.29, 11.891, 11.738], [-7.203, 12.518, 12.204], [-6.142, 7.784, 12.679], [-0.228, 1.201, 12.982], [-1.7, 6.183, 13.133], [-8.68, 8.265, 13.726], [-2.796, 2.253, 13.551], [-8.672, 14.4, 13.642], [-2.451, 8.818, 13.767], [-8.778, 10.343, 14.044], [-2.636, 4.368, 13.97], [1.262, 2.497, 13.883], [-4.684, 8.587, 14.002], [-6.655, 10.278, 13.856], [-10.08, 12.001, 13.908], [-0.479, 3.897, 14.169], [-4.204, 6.482, 14.417], [-10.542, 9.63, 15.15], [-4.375, 3.73, 15.173], [-4.204, 10.149, 15.296], [2.082, 4.143, 15.148], [-6.033, 11.565, 15.481], [0.131, 5.614, 15.378], [-6.049, 5.869, 15.624], [-11.85, 11.585, 15.308], [-8.162, 11.407, 15.776], [-2.052, 5.426, 15.766], [-6.013, 7.995, 15.616], [0.408, 1.674, 15.619], [-2.93, 7.997, 16.434], [-9.005, 13.977, 16.45], [-8.429, 8.717, 16.551], [-2.155, 2.656, 16.348], [-4.612, 5.675, 17.165], [-10.713, 11.628, 17.145], [-6.04, 10.415, 17.281], [0.118, 4.364, 17.142], [-0.749, 6.902, 17.826], [-6.902, 12.926, 17.923], [-7.143, 6.542, 17.84], [-1.164, 0.528, 17.855], [-7.052, 8.658, 18.205], [-1.054, 2.673, 18.198], [-2.884, 6.724, 18.166], [-9.054, 12.76, 18.21], [-4.902, 8.223, 18.359], [1.069, 2.165, 18.38], [-2.433, 4.565, 18.421], [-8.566, 10.651, 18.508], [-8.812, 8.014, 19.37], [-2.746, 1.985, 19.409], [-2.309, 8.45, 19.351], [-8.445, 14.509, 19.404], [-4.334, 9.928, 19.546], [1.741, 3.857, 19.632], [-4.172, 3.973, 19.626], [-10.329, 10.05, 19.675], [-6.474, 9.741, 19.966], [-0.371, 3.722, 20.006], [-4.044, 6.12, 19.903], [-10.184, 12.169, 19.976], [-1.25, 6.25, 20.571], [-7.377, 12.313, 20.633], [-6.592, 7.019, 20.576], [-0.619, 0.975, 20.729], [-2.915, 3.896, 21.407], [-9.03, 9.962, 21.383], [-4.254, 8.724, 21.325], [1.744, 2.644, 21.476], [0.903, 5.153, 22.207], [-5.238, 11.276, 22.022], [-5.442, 4.804, 21.975], [-11.563, 10.843, 22.141]]}}], "notes_on_the_results": {"notes": ["in all of its cells the two crystals have mixed, so the interface isn't abrupt: the barrier there is that of the mixed layer found, and not of the contact's own crystal and face, and the interface energy includes the heat of that reaction, as far as this thin cell and short search let it go", "the search could add or remove atoms at the chemical potentials given, as if from a reservoir, and the interface energy includes what that gained; had the two crystals been their only source, with pure elements left over or the alloy's proportions shifted, the same cells would give 0.94 J/m², or less if those elements reacted in turn", "along (001) this ordered alloy is a stack of pure planes, and the search tried only three of each face's four endings, so which parent compound's layer meets the contact, and a surplus of up to a plane, may come from that limit or from only a slight preference"]}, "run_times": ["structure search with the learned potential PET-MAD, 2 runs (206 to 253 atoms): 960 to 1,795 s each on 16 vCPUs (AMD EPYC, Intel Xeon).", "r²SCAN relaxation in our DFT code (253 atoms): 349 s on 60 vCPUs (Intel Xeon).", "r²SCAN single point in our DFT code (253 atoms): 1,087 s on 60 vCPUs (Intel Xeon).", "r²SCAN relaxation in our DFT code (206 atoms): 2,391 s on 16 vCPUs (AMD EPYC).", "r²SCAN single point in our DFT code (206 atoms): 349 s on 60 vCPUs (AMD EPYC)."]}